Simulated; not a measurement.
{"formula": "MgIn2Te4", "space_group": "I-4", "property": "spin–orbit splittings at the band edges", "method": {"name": "r²SCAN with spin–orbit coupling", "program": "dft", "known_error": "In our tests on 11 semiconductors with no atom heavier than tellurium, r²SCAN's split-off energies were typically 5% under the measured ones (in Carrier and Wei, arXiv:cond-mat/0403409), while its gaps are usually too narrow, and its spin splittings have had only one test against measurement (Sakano et al., arXiv:1205.3005)."}, "notes": ["The bands, and so the gap, were made self-consistent with spin–orbit coupling, with no atom moved.", "The remaining notes are on the crystal's structure and ground state.", "The gap in r²SCAN+rVV10 is typically 20 to 30% too narrow, by our tests.", "With spin–orbit coupling a gap in r²SCAN+rVV10 is usually too narrow, so it needn't be nearer the real one than the gap without."], "structure": {"cell": {"a": 6.28, "c": 12.486}, "sites": [["Mg", "2a", 0, 0, 0], ["In", "2b", 0, 0, 0.5], ["In", "2c", 0, 0.5, 0.25], ["Te", "8g", 0.2273, 0.273, 0.6359]], "relaxed_in": "r²SCAN+rVV10", "starting_structure": "a calculated one from the Materials Project"}, "values": {"r²SCAN_gap_without_the_coupling_eV": 1.73, "r²SCAN_gap_with_the_coupling_eV": 1.46, "valence_top_at": "Γ", "conduction_bottom_at": "Γ", "valence_split_off_energy_eV": 0.78, "valence_spin_splitting_meV": 0, "valence_spin_splitting_coefficient_α_eV_Å": 0.19, "conduction_spin_splitting_meV": 0, "conduction_spin_splitting_coefficient_α_eV_Å": 0.18}, "ground_state": {"method": "r²SCAN+rVV10", "program": "dft", "energy_above_hull_meV_per_atom": 0, "magnetic_order": "none"}, "notes_on_the_results": {"notes": ["Without the coupling, the valence edge at Γ has three levels within 51 meV. With it, the second pair of levels there lies 37 meV lower than the first, and the third 803 meV lower. That fits one threefold level which the crystal field has split, with a split-off energy of 783 meV, though the levels' orbitals weren't examined.", "Without the coupling, the conduction edge isn't a threefold level that lies clear of the other bands, so it gets no split-off energy.", "Spins at the valence edge: the band's two branches lie within 1 meV of each other. Near Γ they part by 2αk, with a linear coefficient α of 0.19 eV Å across [0 0 1] and next to nothing along it. The two branches carry next to no spin.", "Spins at the conduction edge: the band's two branches lie within 1 meV of each other. Near Γ they part by 2αk, with a linear coefficient α of 0.18 eV Å across [0 0 1] and next to nothing along it. The spins turn the opposite way to k as k goes round the point, in Dresselhaus's pattern. Their component along any one axis makes up at most 50% of their squared length, with each direction of k weighted by its splitting squared. Rashba's pattern makes up 0% of the spins' squared length, with the same weights."]}, "run_times": {"this_property": ["r²SCAN single point, 2 runs (7 atoms): 8 s (36 k-points) and 12 s (144 k-points) on 4 vCPUs (AMD EPYC).", "r²SCAN single point with band energies, 2 runs (7 atoms, 36 k-points): 11 s (bands at 13 k-points) and 16 s (bands at 49 k-points) on 4 vCPUs (AMD EPYC).", "r²SCAN+SOC single point with band energies (7 atoms, 36 k-points, with a search for the band edges over many further k-points): 20 s on 16 vCPUs (AMD EPYC).", "Together these used 8.5 vCPU-minutes."]}}